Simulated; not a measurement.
{"formula": "Sr2RhO4", "space_group": "I4_1/acd", "property": "vacancy", "of": {"defect": "Rh vacancy", "charge": 0}, "method": {"name": "r²SCAN supercell, relaxed in a fixed cell", "program": "dft", "known_error": "In 25 pure metals the vacancy's energy was 0.3 eV from the measured one on average and up to 1.1 eV off; no alloy or metallic compound was checked, and of magnetic compounds only two oxides, whose O vacancies were 0.3 and 0.9 eV too high."}, "notes": ["It is in a ferromagnetic supercell of 112 atoms that repeats every 10.9 Å.", "In the compound the chemical potential of Rh is at most its element's, and wherever it is lower, the vacancy costs less by as much.", "The remaining notes are on the crystal's structure and ground state.", "Without a U, r²SCAN can turn an insulating oxide or halide with moments into a metal.", "r²SCAN can give a metal moments that are too large, or that the real one lacks, and can choose the wrong order."], "caution": "The crystal's structure or ground state is in some doubt; see the notes after the results.", "structure": {"origin_choice": 2, "cell": {"a": 5.448, "c": 25.834}, "sites": [["Sr", "16d", 0, 0.25, 0.0508], ["Rh", "8a", 0, 0.25, 0.375], ["O", "16d", 0, 0.25, 0.2953], ["O", "16f", 0.2004, 0.4504, 0.125]], "relaxed_in": "r²SCAN", "starting_structure": "a calculated one from the Materials Project"}, "values": {"formation_energy_with_its_atom_put_in_its_element_eV": 3.67, "the_same_with_no_atom_moved_eV": 5.91, "element_as": "fcc Rh (space group Fm-3m)", "change_of_net_moment_muB": 3.0}, "ground_state": {"method": "r²SCAN", "program": "dft", "energy_above_hull_meV_per_atom": 0, "magnetic_order": "ferromagnetic", "kind_of_order_is_decided_in_this_method": false}, "notes_on_the_results": {"notes": ["Relaxing moves the nearest atoms: 6 O by 0.07 to 0.31 Å outwards.", "A learned potential (PET-OMat) gave DFT its first guess, and found no other low minimum by pushing the atoms around this vacancy. From the undistorted crystal, DFT reached the same energy.", "The remaining notes are on the crystal's structure and ground state.", "The magnetic order is undecided, since the lowest states are too close to rank with confidence.", "The Rh ions lie on a symmetry axis and, by a rough count from the net moment, may have their d level partly filled. Uniform strains that split it led to no clearly lower state, but no run started from a Jahn–Teller distortion that alternates from ion to ion. So r²SCAN could have missed a gap that needs such a distortion, or an order of the orbitals or charges.", "The ground state leaves out spin–orbit coupling, which is strong on Rh, and can change or remove the moments, and with them the order and any gap."]}, "run_times": {"this_property": ["Choice of a supercell: 2 s on 16 vCPUs (AMD EPYC).", "The learned potential PET-OMat, relaxations of a supercell with a vacancy (111 atoms, 1 defect position): 2.6 min on 16 vCPUs (AMD EPYC).", "r²SCAN relaxation in a fixed cell, 3 runs (12 k-points, spin-polarised): from 4.0 min (112 atoms, 6 steps) to 6.1 min (111 atoms, 8 steps) on 16 vCPUs (AMD EPYC), summing to 14 min.", "r²SCAN single point, 2 runs (spin-polarised): 47 s (28 atoms, 384 k-points) and 2.8 min (111 atoms, 12 k-points) on 16 vCPUs (AMD EPYC).", "r²SCAN single point (28 atoms, 48 k-points, spin-polarised): 32 s on 4 vCPUs (AMD EPYC).", "r²SCAN single point (111 atoms, 96 k-points, spin-polarised): 8.6 min on 32 vCPUs (AMD EPYC).", "Together these used 10 vCPU-hours.", "Its runs, timed or not, include those on the perfect crystal, but not any shared ones behind its element's energy."]}}